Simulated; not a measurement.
{"formula": "TaVSe3", "space_group": "C2/m", "property": "magnetic moments under pressure", "method": {"name": "r²SCAN+rVV10, from cells of slightly less and more volume with the shape and atoms relaxed, at 0 K", "program": "dft", "known_error": "In our tests of r²SCAN on three strongly magnetic metals, the net moment's fall with pressure was within 12% of the measured one in two of them, but three times too small in YFe₂, and in 29 crystals whose d ln m/d ln V was 1 or more, another meta-GGA found no magnetic order in half, and typically differed by a factor of two in the rest."}, "notes": ["Its molecules, chains or layers are only weakly bound to one another, so the modulus, and any slope per GPa, is rough.", "The values leave out spin–orbit coupling."], "caution": "The crystal's structure or ground state is in some doubt; see the notes after the results.", "structure": {"cell": {"a": 13.273, "b": 3.259, "c": 11.716, "beta": 123.93}, "sites": [["Ta", "4i", 0.089, 0, 0.1452], ["V", "4i", 0.255, 0, 0.608], ["Se", "4i", 0.0898, 0, 0.3628], ["Se", "4i", 0.3211, 0, 0.3004], ["Se", "4i", 0.3942, 0, 0.0264]], "relaxed_in": "r²SCAN+rVV10", "starting_structure": "a calculated one from the Open Quantum Materials Database"}, "values": {"log_moment_slope_with_log_volume": 2.4, "hydrostatic_bulk_modulus_GPa": 35.2}, "ground_state": {"method": "r²SCAN+rVV10", "program": "dft", "energy_above_hull_meV_per_atom": 150, "magnetic_order": "antiferromagnetic"}, "notes_on_the_results": {"notes": ["With 2% less and more volume (steps of 0.02 in ln V), and the shape and atoms relaxed, in the same magnetic order, the pressure changes by +0.79 and −0.62 GPa, which is a bulk modulus of 35.2 GPa. Each 1% of volume changes a by 0.76%, b by 0.13% and c by 0.41%, and the angles too.", "The integral of the spin density's size, which is 0.21 μB per atom, changes by −5.19% when squeezed and by +4.43% when stretched, so d ln m/d ln V is 2.40.", "The remaining notes are on the crystal's structure and ground state.", "DFT often gives a metal weak moments that the real one lacks, so this one's may not be real.", "The ground state's bands, in r²SCAN+rVV10, touch or overlap only slightly, and that functional can close a real gap."]}, "run_times": {"this_property": ["r²SCAN+rVV10 relaxation in a fixed cell, 9 runs (20 atoms, 240 k-points, spin-polarised): from 64 s (3 steps) to 4.0 min (5 steps) on 16 vCPUs, summing to 22 min."]}}